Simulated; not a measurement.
{"formula": "ZnSb", "space_group": "Pbca", "property": "relaxed structure and ground state", "method": {"name": "AM05", "program": "VASP 6.6.1", "in_general": "The crystal is relaxed with density functional theory in VASP, a plane-wave PAW code, using AM05, a GGA functional, with spin. DFT starts from a learned potential's guess (PET-MAD or PET-OMat) where that lies near the starting structure, and from the starting structure too where the guess goes far. A few collinear magnetic orders are tried wherever a moment survives, and the relaxation keeps the starting symmetry unless such an order lowers it. All this is at 0 K, for perfectly ordered crystals, without zero-point energy, spin–orbit coupling, a Hubbard U or long-range dispersion forces. VASP gives the energies, forces and stresses, and our own optimiser moves the atoms and the cell, with the stress corrected for the finite cutoff."}, "structure": {"cell": {"a": 6.163, "b": 7.693, "c": 8.083}, "sites": [["Zn", "8c", 0.0397, 0.1049, 0.1268], ["Sb", "8c", 0.1426, 0.5839, 0.8901]], "relaxed_in": "AM05", "starting_structure": "a measured one from the Crystallography Open Database", "before_relaxation": {"space_group": "Pbca", "cell": {"a": 6.218, "b": 7.741, "c": 8.115}, "sites": [["Zn", "8c", 0.0461, 0.1115, 0.1327], ["Sb", "8c", 0.142, 0.5841, 0.8917]]}}, "values": {"volume_Å3_per_atom": 23.95, "density_g_per_cm3": 6.49, "formation_energy_eV_per_atom": 0.005, "band_gap_eV": 0.0, "magnetic_order": "none"}, "measured": ["Measured at an unlisted temperature: a = 6.218 Å, b = 7.741 Å and c = 8.115 Å (Wyckoff, Crystal Structures, volume 1, 1963; COD 9008882). The relaxed volume is 1.9% smaller. In the measured cell, the relaxed fractional coordinates put every atom within 0.09 Å of its measured place."], "notes_on_the_results": {"notes": ["Relaxed ZnSb: space group Pbca, 16 atoms in the primitive cell, 23.95 Å³ per atom, 6.49 g/cm³", "Neighbours: Zn has 4 Sb (2 at 2.65, 1 at 2.74 and 1 at 2.85 Å) and 1 Zn at 2.65 Å. Sb has 4 Zn (2 at 2.65, 1 at 2.74 and 1 at 2.85 Å) and 1 Sb at 2.81 Å.", "Formation energy: 0.005 eV per atom, from hcp Zn (space group P6_3/mmc) and rhombohedral Sb (space group R-3m).", "Magnetism: no moments survive from a start with parallel spins.", "Band gap (AM05): none, or under 0.05 eV, as the valence and conduction bands touch or nearly do. The density of states at the Fermi level, averaged over about 0.1 eV, is under 0.02 per eV per atom."]}, "run_times": {"this_calculation": ["VASP, AM05 single point, 3 runs (16 atoms): from 67 s (54 k-points) to 1.8 min (64 k-points) on 32 vCPUs (AMD EPYC), summing to 4.4 min.", "The learned potential PET-OMat, finite-difference Hessian to precondition DFT's relaxation, 2 runs (16 atoms): 10 to 11 s each on 4 vCPUs (Intel Xeon).", "VASP, AM05 relaxation, 2 runs (16 atoms): 3.5 min (54 k-points, 4 steps) and 3.5 min (24 k-points, 5 steps) on 32 vCPUs.", "VASP, AM05 single point with band energies (16 atoms, 54 k-points, bands at 462 k-points): 27 min on 32 vCPUs (Intel Xeon).", "Together these used 20 vCPU-hours."]}}